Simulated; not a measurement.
{"formula": "Fr2KYbCl6", "space_group": "Fm-3m", "property": "magnetic ground state among collinear orders", "method": {"name": "r²SCAN+rVV10", "program": "dft", "known_error": "On compounds of Ce, Yb and the actinides in our tests, it told rightly whether a magnet has a net moment or is an antiferromagnet in 29 of 41, and gave moments to 30 of 43 that have no magnetic order."}, "notes": ["The moments are spins alone, and a site's is that within a sphere whose radius is about 0.4 of its atom's shortest bond.", "The values with spin–orbit coupling rest on a further run, with no atom moved and the spins started along c. All the others leave it out.", "Nearly all the compounds of Fr from which the hull is built are copies of like elements' compounds, so a missing competing phase is likelier than usual.", "r²SCAN binds trivalent Yb too weakly, by about 0.6 eV for each Yb atom beyond its usual error, and divalent YbCl₂ by 0.4, in our tests against measurement. It also puts Yb's filled 4f levels too high, which narrows the gap of a compound of divalent Yb or closes it.", "Beside the open 4f shell of trivalent Ce, Eu or Yb, the gap in r²SCAN+rVV10 usually opens at the 4f levels, and was 4 to 8 times too narrow in our tests on five oxides.", "With spin–orbit coupling a gap in r²SCAN+rVV10 is usually too narrow, so it needn't be nearer the real one than the gap without."], "caution": "Some of these results are doubtful; see the notes after them.", "values": {"magnetic_order": "ferromagnetic", "kind_of_order_is_decided_in_this_method": false, "net_moment_μB_per_formula_unit": 1.0, "magnetisation_T": 0.035, "site_moments_μB": {"Yb": 0.9}, "with_spin_orbit": {"sizes_of_spin_moments_μB": {"Yb": 0.82}, "net_spin_moment_μB_per_formula_unit": 0.91}, "without_it_on_the_same_k_points": {"sizes_of_spin_moments_μB": {"Yb": 0.9}, "net_spin_moment_μB_per_formula_unit": 1.0}, "list_of_orders_from_another_structure_or_filling": [{"order": "spins opposed in all of the Yb–Yb pairs at 7.78 Å", "energy_meV_per_magnetic_atom": -0.1}, {"order": "parallel spins", "energy_meV_per_magnetic_atom": 0}, {"order": "spins opposed in 1/3 of the Yb–Yb pairs at 7.78 Å", "energy_meV_per_magnetic_atom": 0.4}]}, "structure": {"cell": {"a": 11.031}, "sites": [["Fr", "8c", 0.25, 0.25, 0.25], ["K", "4a", 0, 0, 0], ["Yb", "4b", 0.5, 0.5, 0.5], ["Cl", "24e", 0.2663, 0, 0]], "relaxed_in": "r²SCAN+rVV10", "starting_structure": "a guess, made by putting other elements into another crystal's structure, with its cell estimated from like compounds, by learned potentials and a fit to DFT's volumes"}, "ground_state": {"method": "r²SCAN+rVV10", "program": "dft", "energy_above_hull_meV_per_atom": 0}, "notes_on_the_results": {"notes": ["By their coarse meshes of k-points, the list's energies can be several meV off.", "The runs in the list of orders had another structure, spin state or filling of the orbitals than the ground state, so their energies don't measure the coupling of its spins.", "The magnetic order is undecided, since the lowest states are too close to rank with confidence. One of them has opposed spins and no net moment, and the values are for another. The spins lie 7.8 Å or more apart and hardly couple, so they would be paramagnetic at all but the lowest temperatures.", "No state is clearly lower than this one, of those found from 11 collinear starts. The list's distances and energies, per Yb, are from rougher runs with fewer k-points, on one structure close to the final one. With the two compared states relaxed and with the full k-points, the best other state lies 0.2 meV per Yb lower. That is so slight that parallel spins are shown by convention. In the rougher runs, an opposed order at −0.1 meV per Yb has a gap in r²SCAN+rVV10 that is 0.08 eV wider than parallel spins'.", "Parallel spins gain 403 meV per Yb on leaving the crystal's symmetry, under which the electrons share a degenerate level's orbitals equally. That comes from filling some of those orbitals rather than others, together with the distortion, and mostly from the filling if the atoms hardly move.", "Spin–orbit coupling, which the search of orders leaves out, splits an f shell's levels by itself, so the real crystal may gain nothing by distorting.", "A distortion to a lower symmetry strains the crystal by up to 0.4% and shifts atoms by up to 0.01 Å, which is averaged out in the structure that is given."]}}